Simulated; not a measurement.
{"formula": "LaPd5Si2", "space_group": "Immm", "property": "orbital make-up of the electronic states", "method": {"name": "r²SCAN, with Löwdin's projections of the states", "program": "our DFT code", "known_error": "In our tests on 61 crystals, our DFT code and VASP agreed within 0.05 eV on a centre and 1 point on a share nine times in ten, but another choice of orbitals often changes a share by 10 to 60% of itself, and typically moves a centre by 0.1 eV, or by 0.3 for an early metal's d and 0.7 for a metal's p."}, "notes": ["Our DFT code projects the states on free atoms' orbitals, made orthogonal by Löwdin's method, and our own script averages over energy, so counts and shares are approximate.", "A shell's centre is the mean energy of the middle 80% of its filled states, over all its element's atoms, and its marks are the means around their 10% and 90% points. Its count includes its share of the bonds, so a formally empty shell has one too.", "Energies are from the Fermi level, and states are counted down to −12 eV, or −17 for La 5d and Si 3p. A shell may have gaps between its marks, so its centre is a mean and needn't be a level. Weight in a distant band can pull a mark far out, and the centre too.", "Densities of states are of both spins, and are converged to about 5%, except beside narrow peaks and in dips. Those at the Fermi level are averaged over about 0.1 eV, so beside a steep edge they take in its tail.", "The rest of the states lies in shells that aren't named, such as most elements' outer s, or in no orbital, as between the atoms. Most metals' empty p shells aren't projected on, so their neighbours' counts and shares take in part of that weight.", "The d shell of La is wide enough to take in part of the neighbours' states, so its weight in the filled states and at the Fermi level can be too high.", "The f shell of La is empty in the free atom, so its count is mixed in from other states, and its weight in the filled states and at the Fermi level depends much on the projection."], "values": {"filled_shells": {"La 5d": {"electrons_per_atom": 2.0, "centre_eV": -2.71, "lower_mark_eV": -6.7, "upper_mark_eV": -0.4}, "La 4f": {"electrons_per_atom": 0.2, "centre_eV": -2.3, "lower_mark_eV": -5.0, "upper_mark_eV": -0.3}, "Pd 4d": {"electrons_per_atom": 9.3, "centre_eV": -3.6, "lower_mark_eV": -5.5, "upper_mark_eV": -1.9}, "Si 3p": {"electrons_per_atom": 2.7, "centre_eV": -4.08, "lower_mark_eV": -6.2, "upper_mark_eV": -0.6}}, "states_at_the_fermi_level_per_eV_per_atom": 0.37, "mean_states_per_eV_per_atom_in_ranges_from_the_fermi_level": {"−1.5 to 0 eV": 0.42, "−0.3 to 0 eV": 0.39, "0 to 0.3 eV": 0.47, "0 to 1.5 eV": 0.5}, "shares_at_the_fermi_level_percent": {"Pd 4d": 39, "Si 3p": 26, "La 5d": 16, "La 4f": 2, "the rest": 17}, "states_at_the_fermi_level_per_eV_per_atom_of_its_element": {"La 5d": 0.47, "La 4f": 0.06, "Pd 4d": 0.23, "Si 3p": 0.38}}, "structure": {"cell": {"a": 3.95, "b": 7.029, "c": 9.798}, "sites": [["La", "2a", 0, 0, 0], ["Pd", "2d", 0.5, 0, 0.5], ["Pd", "8l", 0, 0.1948, 0.3466], ["Si", "4j", 0.5, 0, 0.2587]], "relaxed_in": "r²SCAN", "starting_structure": "a calculated one from the Open Quantum Materials Database"}, "ground_state": {"method": "r²SCAN", "program": "our DFT code", "energy_above_hull_meV_per_atom": 26, "magnetic_order": "none"}, "notes_on_the_results": {"notes": ["Within 1.5 eV of the Fermi level the density of states, per eV and atom and averaged over about 0.1 eV, is highest (0.62) at +0.30 eV. Within 1.5 eV of the Fermi level it is lowest (0.37) at the Fermi level."]}, "run_times": {"this_property": ["Our DFT code, r²SCAN single point with density of states (8 atoms, 10×10×10 k-mesh, 19×19×19 k-mesh for the density of states): 48 s on 16 vCPUs (AMD EPYC)."]}}